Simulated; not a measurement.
{"formula": "MgAl2", "space_group": "I4_1/amd", "property": "surface energy and work function", "of": {"face": "(0 0 1)", "termination": "MgAl, with 2 Al at 2.04 Å beneath it as cut"}, "method": {"name": "r²SCAN on a slab", "program": "dft", "known_error": "In our r²SCAN tests, work functions were 0.2 eV too low on average and up to 0.7 (37 faces of 16 crystals), and five elements' mean surface energies within 21% of measurement; compounds' are untested."}, "notes": ["The surface stress is rough: in our test on one face of a metal, it went from 0.8 to 1.9 N/m with the mesh and the thickness.", "The cut breaks 23.3 Mg–Al (2.99 Å), 11.7 Al–Al (2.99 Å) and 11.7 Mg–Mg (2.99 Å) bonds per nm², for the two new faces together.", "The slab is bare and stoichiometric. A learned potential (PET-OMat) chose its cut and starting positions, from which r²SCAN relaxed it. A reconstruction may have been missed, and no other thickness was tried.", "The remaining notes are on the crystal's structure and ground state.", "A real form can lie above another if it is made at high pressure or temperature. DFT can also misrank two forms, as r²SCAN puts rutile above anatase, and hcp Co above bcc."], "caution": "The crystal's structure or ground state is in some doubt; see the notes after the results.", "structure": {"origin_choice": 2, "cell": {"a": 4.142, "c": 24.957}, "sites": [["Mg", "8e", 0, 0.25, 0.2932], ["Al", "8e", 0, 0.25, 0.1255], ["Al", "8e", 0, 0.25, 0.7931]], "relaxed_in": "r²SCAN", "starting_structure": "a calculated one from the Materials Project", "slab": {"atoms": 12, "thickness_A": 12.5, "surface_cell": {"a": 4.14, "b": 4.14, "gamma": 90.0}}}, "values": {"surface_energy_J_per_m2": 0.79, "work_function_eV": 3.86, "tensile_surface_stress_averaged_over_directions_N_per_m": 1.8, "outer_atoms_move_out_from_slab_middle_A": {"Al": -0.14, "Mg": 0.19}}, "ground_state": {"method": "r²SCAN", "program": "dft", "energy_above_hull_meV_per_atom": 35, "magnetic_order": "none"}, "notes_on_the_results": {"notes": ["The remaining notes are on the crystal's structure and ground state.", "The crystal lies 35 meV per atom above another structure of this formula, one from the Materials Project in space group P6_3/mmc."]}, "run_times": {"this_property": ["The learned potential PET-OMat, first guess at the structure, which DFT may not use (12 atoms): 11 s on 4 vCPUs (AMD EPYC).", "The learned potential PET-OMat, screening and relaxations of candidate slabs, 3 runs (at most 112 atoms): from 61 s (1 face) to 3.5 min (14 faces) on 16 vCPUs, summing to 6.0 min.", "r²SCAN relaxation in a fixed cell, 5 runs (cell with vacuum): from 11 s (12 atoms, 81 k-points, 4 steps) to 40 s (36 atoms, 27 k-points, 4 steps) on 16 vCPUs (AMD EPYC), summing to 2.1 min.", "r²SCAN single point (12 atoms, 196 k-points, cell with vacuum): 29 s on 4 vCPUs (AMD EPYC).", "r²SCAN single point, 7 runs: from 22 s (12 atoms, 1,176 k-points) to 73 s (36 atoms, 56 k-points, cell with vacuum) on 16 vCPUs (AMD EPYC), summing to 4.8 min.", "Together these used 3.5 vCPU-hours.", "These runs were for 5 cuts of its faces together."]}}